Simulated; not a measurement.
{"material": "TaMoN on InP(001)", "family": "metallic compounds on III–V and II–VI semiconductors", "design": {"semiconductor": "InP", "face": "(001)", "contact": "TaMoN"}, "name": "TaMoN on InP(001)", "semiconductor": "InP", "semiconductor_face": "(001)", "contact": "TaMoN", "contact_structure": "relaxed from COD 1525430", "contact_space_group": "P4/nmm", "spin": "none, so any magnetic order is left out", "terminating_element": null, "segregated_element": null, "method": "Periodic cells of alternating semiconductor and contact, each with two interfaces and its own orientation of the contact, which takes the strain. The learned potential PET-MAD chose each cell's endings and arrangement. Our DFT code then relaxed all but the semiconductor's middle in r²SCAN (PAW, 480 eV). A barrier joins r²SCAN's Fermi level to the bulk's HSE06 band edges through the electrostatic potential in that middle, with spin–orbit coupling in the valence edge. It and the interface energy are means of the cell's two interfaces. The interface energy is against the bulk semiconductor and the strained contact, whose strain energy is the learned potential's, at the chemical potentials given, which are in the middle of any range that is left free, and against the pure element for any added atoms. That with no reservoir has each cell at the potentials that favour it least, of those that the two crystals allow. A relaxation has settled once its forces are under 0.12 eV/Å and the next step promises under 0.03 eV, or once they are under 0.35 eV/Å and two steps have gained under 0.03 eV.", "check_against_measurements": {"summary": "This method failed its comparison with measurements on such contacts. Against 47 published barriers of cleanly laid contacts on III–V crystals, nearly all pure metals and two on an antimony-covered face, it was 0.30 eV off (root mean square), and 0.19 eV too low on average. The difference between two contacts on one crystal was 0.22 eV off, which is worse than the 0.17 eV of predicting none, though the difference between two semiconductors under one metal did beat that. These compounds, the ordered alloys and interface energies are unchecked. So these values are this method's, and aren't known to be a real contact's.", "properties": {}}, "notes": ["with one cell, the barrier is that of the arrangement found, and another search could give a different one", "every interface is clean and at 0 K; the search lets the outer 3 to 4 Å of each crystal mix, which for a reactive metal can take up most or all of the contact, as that may be only 11 Å thick", "the search is short and can miss the lowest arrangement, and the barriers have no image lowering or band bending", "the k-mesh is shifted to leave out the zone's centre, so states at a band's very edge aren't sampled; a negative barrier means that the Fermi level lies in the band, and its size is rough", "VASP supplied the band edges' small steps from the k-mesh to the true extrema, and the spin–orbit shift"], "caution": "Some of these results are doubtful; see the notes after them.", "electron_barrier_eV": 0.22, "hole_barrier_eV": 1.12, "hse06_band_gap_eV": 1.34, "interface_energy_J_per_m2": 0.63, "interface_energy_with_no_reservoir_J_per_m2": 2.43, "values_are": "means over the cells", "cells_without_a_result": 0, "barrier_standard_error_eV": 0.14, "barrier_standard_error_is": "from the 0.14 eV by which such a contact's cells usually scatter", "chemical_potentials_against_the_elements_eV": {"In": -0.38, "P": -0.38, "Ta": -0.89, "Mo": -0.89, "N": -0.89}, "cells": [{"contact_face": "(001)", "contact_strains_percent": [1.1, 1.1], "area_angstrom2": 87.1, "formula": "In40Mo36N54P45Ta52", "electron_barrier_eV": 0.22, "hole_barrier_eV": 1.12, "interface_energy_J_per_m2": 0.63, "rough_electron_barriers_at_the_semiconductors_upper_and_lower_faces_from_the_field_in_its_middle_eV": [0.1, 0.34], "k_mesh": [4, 4, 1], "largest_force_eV_per_angstrom": 0.203, "relaxation_settled": true, "thickest_mixed_layer_angstrom": 0.0, "contact_atoms": 142, "contact_atoms_over_3.6_angstrom_from_the_semiconductors": 108, "structure_from_the_learned_potential": {"lattice_angstrom": [[4.174, 8.349, 0.0], [-8.349, 4.174, 0.0], [1.718, -2.012, 45.849]], "species": ["Ta", "Ta", "Ta", "Ta", "Ta", "Ta", "Ta", "Ta", "Ta", "N", "N", "N", "N", "N", "N", "N", "N", "N", "N", "N", "N", "N", "N", "N", "N", "N", "N", "Ta", "Ta", "Ta", "Ta", "Ta", "Ta", "Ta", "Ta", "P", "P", "P", "P", "P", "In", "In", "In", "In", "In", "P", "P", "P", "P", "P", "In", "In", "In", "In", "In", "P", "P", "P", "P", "P", "In", "In", "In", "In", "In", "P", "P", "P", "P", "P", "In", "In", "In", "In", "In", "P", "P", "P", "P", "P", "In", "In", "In", "In", "In", "P", "P", "P", "P", "P", "In", "In", "In", "In", "In", "P", "P", "P", "P", "P", "In", "In", "In", "In", "In", "P", "P", "P", "P", "P", "In", "In", "In", "In", "In", "P", "P", "P", "P", "P", "Ta", "Ta", "Ta", "Ta", "Ta", "Ta", "N", "N", "Ta", "N", "N", "N", "N", "Ta", "N", "N", "N", "N", "N", "N", "N", "N", "N", "N", "N", "N", "Ta", "Ta", "Ta", "Ta", "Ta", "Ta", "Ta", "Ta", "Ta", "Mo", "Mo", "Mo", "Mo", "Mo", "Mo", "Mo", "Mo", "Mo", "Mo", "Mo", "Mo", "Mo", "Mo", "Mo", "Mo", "Mo", "Mo", "Ta", "Ta", "Ta", "Ta", "Ta", "Ta", "Ta", "Ta", "Ta", "N", "N", "N", "N", "N", "N", "N", "N", "N", "N", "N", "N", "N", "N", "N", "N", "N", "N", "Ta", "Ta", "Ta", "Ta", "Ta", "Ta", "Ta", "Ta", "Ta", "Mo", "Mo", "Mo", "Mo", "Mo", "Mo", "Mo", "Mo", "Mo", "Mo", "Mo", "Mo", "Mo", "Mo", "Mo", "Mo", "Mo", "Mo"], "cartesian_positions_angstrom": [[0.395, 2.063, -16.519], [-3.745, 7.634, -16.456], [-1.053, 6.249, -16.424], [0.3, 9.022, -16.411], [3.092, 7.652, -16.389], [-5.288, 4.766, -16.391], [-2.375, 3.492, -16.388], [-2.42, 10.383, -16.393], [1.779, 4.779, -16.373], [-1.712, 8.324, -16.222], [-1.736, 1.412, -16.101], [-4.475, 2.738, -16.09], [-3.19, 5.507, -16.087], [1.026, 6.873, -16.08], [-5.841, 6.884, -16.086], [-4.519, 9.749, -16.066], [-0.294, 4.154, -16.075], [-7.376, 4.107, -16.06], [0.448, 2.081, -14.431], [-3.801, 7.584, -14.31], [-1.038, 6.146, -14.26], [-2.499, 10.482, -14.18], [0.439, 9.089, -14.17], [-5.355, 4.691, -14.169], [2.92, 7.724, -14.135], [1.912, 4.713, -14.088], [-2.352, 3.565, -14.075], [-2.904, 5.565, -14.046], [0.908, 7.211, -14.033], [-1.668, 1.513, -14.014], [-4.407, 9.406, -13.999], [-4.81, 2.707, -13.917], [-5.87, 6.774, -13.897], [-0.161, 4.083, -13.757], [-7.548, 4.202, -13.749], [-0.052, 2.078, -11.926], [-4.267, 6.542, -11.86], [0.176, 5.954, -11.862], [-4.074, 10.761, -11.83], [-4.238, 2.583, -11.597], [-1.999, 6.318, -10.47], [2.2, 6.243, -10.358], [-2.125, 10.382, -10.29], [-2.102, 2.11, -10.289], [-6.186, 6.09, -10.26], [-2.063, 4.251, -8.906], [-6.229, 8.295, -8.912], [-2.076, 8.299, -8.869], [2.062, 8.337, -8.872], [-6.313, 4.091, -8.758], [-0.001, 8.345, -7.373], [-4.148, 4.181, -7.389], [-4.176, 8.312, -7.393], [-0.065, 0.014, -7.33], [0.027, 4.204, -7.419], [-4.17, 2.09, -5.913], [-4.169, 6.25, -5.898], [-4.179, 10.411, -5.914], [-0.007, 2.125, -5.911], [0.007, 6.26, -5.905], [2.087, 6.262, -4.428], [-2.087, 2.087, -4.428], [-2.087, 6.262, -4.428], [-2.087, 10.436, -4.428], [-6.262, 6.262, -4.428], [2.087, 8.349, -2.952], [-2.087, 4.174, -2.952], [-2.087, 8.349, -2.952], [-6.262, 4.174, -2.952], [2.087, 4.174, -2.952], [-4.174, 8.349, -1.476], [0.0, 0.0, -1.476], [0.0, 4.174, -1.476], [0.0, 8.349, -1.476], [-4.174, 4.174, -1.476], [-4.174, 10.436, 0.0], [0.0, 2.087, 0.0], [0.0, 6.262, 0.0], [-4.174, 2.087, 0.0], [-4.174, 6.262, 0.0], [-2.087, 6.262, 1.476], [-2.087, 10.436, 1.476], [-6.262, 6.262, 1.476], [2.087, 6.262, 1.476], [-2.087, 2.087, 1.476], [-2.087, 8.349, 2.952], [-6.262, 4.174, 2.952], [2.087, 4.174, 2.952], [2.087, 8.349, 2.952], [-2.087, 4.174, 2.952], [0.0, 4.174, 4.428], [0.0, 8.349, 4.428], [-4.174, 4.174, 4.428], [-4.174, 8.349, 4.428], [0.0, 0.0, 4.428], [0.0, 6.262, 5.885], [-4.195, 2.096, 5.912], [-4.187, 6.272, 5.926], [-4.157, 10.426, 5.93], [0.014, 2.076, 5.914], [-6.27, 6.213, 7.416], [2.072, 6.147, 7.352], [-2.094, 2.088, 7.348], [-2.072, 6.38, 7.354], [-2.077, 10.483, 7.428], [-2.072, 4.255, 8.734], [2.062, 8.267, 8.744], [-6.281, 8.27, 8.926], [-2.059, 8.424, 8.946], [-6.266, 4.177, 9.002], [-0.087, 4.173, 10.312], [-4.059, 4.295, 10.314], [4.052, 8.25, 10.317], [0.094, 8.339, 10.35], [-4.18, 8.362, 10.392], [-0.969, 1.991, 11.627], [-3.217, 2.207, 11.63], [-3.866, 6.319, 11.869], [-4.508, 10.409, 11.869], [-0.016, 6.204, 11.981], [-2.03, 5.822, 13.796], [2.013, 6.753, 13.801], [-5.185, 6.858, 14.038], [-3.19, 9.894, 14.042], [-3.512, 3.085, 14.083], [-0.681, 1.145, 14.083], [-7.087, 6.356, 14.111], [-1.288, 10.406, 14.118], [0.526, 4.278, 14.155], [-5.667, 8.868, 14.155], [-2.689, 7.883, 14.156], [-1.511, 3.645, 14.171], [1.489, 8.934, 14.175], [-0.541, 8.317, 14.205], [-4.251, 11.825, 14.243], [-4.109, 4.931, 14.248], [-0.012, 6.303, 14.52], [2.113, 6.908, 16.119], [-2.125, 5.675, 16.125], [-4.854, 6.959, 16.102], [-3.515, 9.796, 16.107], [-3.475, 2.742, 16.132], [-0.716, 1.492, 16.133], [0.657, 4.164, 16.177], [-0.679, 8.428, 16.198], [-6.272, 4.209, 16.236], [-6.966, 6.211, 16.428], [-1.405, 10.563, 16.432], [-5.59, 9.034, 16.429], [-2.785, 7.723, 16.434], [-1.477, 3.596, 16.442], [1.464, 8.993, 16.445], [-4.162, 11.87, 16.453], [-4.203, 4.892, 16.455], [-0.007, 6.295, 16.608], [-0.71, 8.397, 18.332], [2.092, 6.978, 18.333], [-3.494, 9.781, 18.294], [-2.115, 5.609, 18.335], [0.684, 4.197, 18.324], [-4.882, 6.985, 18.292], [-3.491, 2.815, 18.302], [-0.706, 1.426, 18.302], [-6.274, 4.208, 18.388], [1.384, 9.081, 19.817], [-4.19, 11.856, 19.823], [-1.403, 10.467, 19.822], [-0.013, 6.294, 19.831], [-5.571, 9.07, 19.815], [-2.804, 7.693, 19.816], [-1.409, 3.507, 19.815], [-6.972, 6.297, 19.82], [-4.185, 4.907, 19.823], [-0.703, 8.387, 21.648], [2.08, 6.994, 21.646], [-3.488, 9.778, 21.648], [-2.095, 5.605, 21.645], [0.687, 4.212, 21.646], [-4.877, 6.995, 21.647], [-3.486, 2.819, 21.647], [-0.705, 1.43, 21.647], [-6.269, 4.212, 21.656], [1.383, 9.08, 21.988], [-4.182, 11.865, 21.992], [-1.402, 10.473, 21.991], [-0.008, 6.298, 21.994], [-5.576, 9.08, 21.987], [-2.791, 7.691, 21.988], [-1.401, 3.515, 21.987], [-6.966, 6.297, 21.989], [-4.184, 4.905, 21.991], [-0.704, 8.385, 23.906], [2.078, 6.993, 23.906], [-3.49, 9.778, 23.913], [-2.096, 5.604, 23.903], [0.685, 4.212, 23.904], [-4.88, 6.993, 23.911], [-3.49, 2.819, 23.91], [-0.705, 1.429, 23.91], [-6.271, 4.212, 23.907], [1.383, 9.084, 24.241], [-4.184, 11.867, 24.246], [-1.403, 10.475, 24.245], [-0.01, 6.299, 24.234], [-5.575, 9.082, 24.243], [-2.794, 7.693, 24.244], [-1.403, 3.517, 24.242], [-6.967, 6.3, 24.244], [-4.182, 4.908, 24.245], [-0.712, 8.393, 26.072], [2.082, 6.999, 26.075], [-3.495, 9.773, 26.088], [-2.104, 5.603, 26.071], [0.691, 4.206, 26.071], [-4.879, 6.999, 26.084], [-3.49, 2.814, 26.084], [-0.709, 1.431, 26.083], [-6.273, 4.213, 26.078], [1.377, 9.083, 27.582], [-4.188, 11.87, 27.582], [-1.412, 10.461, 27.578], [-0.008, 6.306, 27.49], [-5.583, 9.075, 27.598], [-2.797, 7.695, 27.599], [-1.408, 3.512, 27.586], [-6.963, 6.306, 27.572], [-4.179, 4.904, 27.566]]}, "structure_relaxed_in_r2scan": {"lattice_angstrom": [[4.174, 8.349, 0.0], [-8.349, 4.174, 0.0], [1.718, -2.056, 45.836]], "species": ["Ta", "Ta", "Ta", "Ta", "Ta", "Ta", "Ta", "Ta", "Ta", "N", "N", "N", "N", "N", "N", "N", "N", "N", "N", "N", "N", "N", "N", "N", "N", "N", "N", "Ta", "Ta", "Ta", "Ta", "Ta", "Ta", "Ta", "Ta", "P", "P", "P", "P", "P", "In", "In", "In", "In", "In", "P", "P", "P", "P", "P", "In", "In", "In", "In", "In", "P", "P", "P", "P", "P", "In", "In", "In", "In", "In", "P", "P", "P", "P", "P", "In", "In", "In", "In", "In", "P", "P", "P", "P", "P", "In", "In", "In", "In", "In", "P", "P", "P", "P", "P", "In", "In", "In", "In", "In", "P", "P", "P", "P", "P", "In", "In", "In", "In", "In", "P", "P", "P", "P", "P", "In", "In", "In", "In", "In", "P", "P", "P", "P", "P", "Ta", "Ta", "Ta", "Ta", "Ta", "Ta", "N", "N", "Ta", "N", "N", "N", "N", "Ta", "N", "N", "N", "N", "N", "N", "N", "N", "N", "N", "N", "N", "Ta", "Ta", "Ta", "Ta", "Ta", "Ta", "Ta", "Ta", "Ta", "Mo", "Mo", "Mo", "Mo", "Mo", "Mo", "Mo", "Mo", "Mo", "Mo", "Mo", "Mo", "Mo", "Mo", "Mo", "Mo", "Mo", "Mo", "Ta", "Ta", "Ta", "Ta", "Ta", "Ta", "Ta", "Ta", "Ta", "N", "N", "N", "N", "N", "N", "N", "N", "N", "N", "N", "N", "N", "N", "N", "N", "N", "N", "Ta", "Ta", "Ta", "Ta", "Ta", "Ta", "Ta", "Ta", "Ta", "Mo", "Mo", "Mo", "Mo", "Mo", "Mo", "Mo", "Mo", "Mo", "Mo", "Mo", "Mo", "Mo", "Mo", "Mo", "Mo", "Mo", "Mo"], "cartesian_positions_angstrom": [[0.39, 2.085, -16.5], [-3.733, 7.671, -16.444], [-1.026, 6.294, -16.392], [0.272, 9.049, -16.385], [3.144, 7.708, -16.384], [-5.323, 4.807, -16.404], [-2.324, 3.494, -16.361], [-2.42, 10.393, -16.38], [1.763, 4.774, -16.374], [-1.724, 8.344, -16.203], [-1.759, 1.398, -16.116], [-4.478, 2.793, -16.116], [-3.157, 5.524, -16.136], [1.081, 6.944, -16.101], [-5.842, 6.921, -16.11], [-4.539, 9.751, -16.089], [-0.294, 4.186, -16.07], [-7.343, 4.143, -16.086], [0.438, 2.086, -14.438], [-3.834, 7.576, -14.311], [-1.018, 6.165, -14.25], [-2.511, 10.505, -14.182], [0.453, 9.124, -14.155], [-5.346, 4.732, -14.2], [2.972, 7.793, -14.134], [1.905, 4.724, -14.118], [-2.292, 3.585, -14.093], [-2.924, 5.618, -14.121], [0.891, 7.23, -14.037], [-1.591, 1.563, -13.988], [-4.391, 9.436, -14.01], [-4.809, 2.706, -13.952], [-5.895, 6.757, -13.87], [-0.121, 4.112, -13.737], [-7.511, 4.215, -13.698], [0.112, 2.054, -11.954], [-4.362, 6.617, -11.813], [0.172, 5.983, -11.844], [-4.1, 10.762, -11.829], [-4.271, 2.807, -11.622], [-2.036, 6.283, -10.472], [2.187, 6.24, -10.326], [-2.116, 10.408, -10.32], [-2.094, 2.051, -10.463], [-6.236, 6.125, -10.161], [-2.063, 4.176, -8.958], [-6.228, 8.329, -8.834], [-2.072, 8.306, -8.897], [2.061, 8.36, -8.884], [-6.313, 4.074, -8.72], [-0.0, 8.349, -7.39], [-4.124, 4.16, -7.408], [-4.15, 8.318, -7.375], [-0.073, 0.016, -7.327], [-0.01, 4.215, -7.416], [-4.168, 2.083, -5.908], [-4.163, 6.237, -5.902], [-4.18, 10.418, -5.899], [-0.01, 2.13, -5.905], [-0.0, 6.272, -5.9], [2.087, 6.262, -4.428], [-2.087, 2.087, -4.428], [-2.087, 6.262, -4.428], [-2.087, 10.436, -4.428], [-6.262, 6.262, -4.428], [2.087, 8.349, -2.952], [-2.087, 4.174, -2.952], [-2.087, 8.349, -2.952], [-6.262, 4.174, -2.952], [2.087, 4.174, -2.952], [-4.174, 8.349, -1.476], [0.0, 0.0, -1.476], [0.0, 4.174, -1.476], [0.0, 8.349, -1.476], [-4.174, 4.174, -1.476], [-4.174, 10.436, 0.0], [0.0, 2.087, 0.0], [0.0, 6.262, 0.0], [-4.174, 2.087, 0.0], [-4.174, 6.262, 0.0], [-2.087, 6.262, 1.476], [-2.087, 10.436, 1.476], [-6.262, 6.262, 1.476], [2.087, 6.262, 1.476], [-2.087, 2.087, 1.476], [-2.087, 8.349, 2.952], [-6.262, 4.174, 2.952], [2.087, 4.174, 2.952], [2.087, 8.349, 2.952], [-2.087, 4.174, 2.952], [0.0, 4.174, 4.428], [0.0, 8.349, 4.428], [-4.174, 4.174, 4.428], [-4.174, 8.349, 4.428], [0.0, 0.0, 4.428], [-0.001, 6.263, 5.883], [-4.184, 2.099, 5.911], [-4.187, 6.267, 5.92], [-4.161, 10.432, 5.92], [0.009, 2.077, 5.91], [-6.27, 6.219, 7.415], [2.074, 6.166, 7.359], [-2.088, 2.093, 7.372], [-2.074, 6.36, 7.363], [-2.078, 10.486, 7.417], [-2.042, 4.253, 8.766], [2.046, 8.277, 8.76], [-6.283, 8.279, 8.904], [-2.068, 8.425, 8.908], [-6.262, 4.179, 8.991], [-0.048, 4.194, 10.381], [-4.051, 4.278, 10.321], [4.05, 8.26, 10.322], [0.056, 8.33, 10.372], [-4.178, 8.358, 10.366], [-0.986, 1.982, 11.666], [-3.204, 2.202, 11.666], [-3.874, 6.319, 11.85], [-4.486, 10.399, 11.85], [-0.006, 6.255, 12.034], [-2.043, 5.786, 13.757], [2.034, 6.771, 13.762], [-5.143, 6.823, 14.053], [-3.221, 9.906, 14.056], [-3.554, 3.06, 14.113], [-0.634, 1.147, 14.114], [-7.069, 6.353, 14.119], [-1.294, 10.385, 14.122], [0.517, 4.326, 14.11], [-5.685, 8.899, 14.166], [-2.669, 7.835, 14.168], [-1.502, 3.659, 14.188], [1.491, 8.904, 14.19], [-0.522, 8.242, 14.139], [-4.256, 11.787, 14.252], [-4.102, 4.947, 14.252], [-0.006, 6.283, 14.531], [2.101, 6.914, 16.118], [-2.108, 5.646, 16.12], [-4.879, 6.997, 16.134], [-3.479, 9.737, 16.137], [-3.461, 2.745, 16.165], [-0.722, 1.468, 16.166], [0.682, 4.13, 16.178], [-0.695, 8.436, 16.186], [-6.268, 4.196, 16.218], [-6.956, 6.186, 16.396], [-1.405, 10.556, 16.396], [-5.616, 9.063, 16.432], [-2.747, 7.668, 16.435], [-1.455, 3.616, 16.416], [1.449, 8.946, 16.42], [-4.15, 11.833, 16.43], [-4.21, 4.904, 16.43], [-0.004, 6.283, 16.587], [-0.7, 8.389, 18.319], [2.104, 6.969, 18.328], [-3.489, 9.741, 18.285], [-2.113, 5.593, 18.329], [0.689, 4.174, 18.317], [-4.871, 6.996, 18.284], [-3.467, 2.794, 18.287], [-0.716, 1.42, 18.288], [-6.267, 4.194, 18.367], [1.385, 9.068, 19.828], [-4.182, 11.849, 19.814], [-1.398, 10.454, 19.814], [-0.005, 6.281, 19.825], [-5.568, 9.063, 19.826], [-2.792, 7.674, 19.825], [-1.396, 3.494, 19.826], [-6.961, 6.284, 19.815], [-4.178, 4.89, 19.814], [-0.702, 8.366, 21.661], [2.084, 6.98, 21.666], [-3.489, 9.758, 21.66], [-2.094, 5.581, 21.664], [0.694, 4.198, 21.661], [-4.871, 6.981, 21.66], [-3.48, 2.804, 21.661], [-0.706, 1.41, 21.661], [-6.266, 4.194, 21.662], [1.383, 9.065, 21.99], [-4.177, 11.848, 21.979], [-1.397, 10.453, 21.978], [-0.005, 6.282, 21.985], [-5.573, 9.063, 21.989], [-2.786, 7.674, 21.987], [-1.393, 3.498, 21.989], [-6.963, 6.284, 21.978], [-4.182, 4.89, 21.978], [-0.7, 8.368, 23.903], [2.085, 6.978, 23.906], [-3.484, 9.762, 23.897], [-2.095, 5.586, 23.9], [0.692, 4.196, 23.904], [-4.876, 6.975, 23.901], [-3.484, 2.807, 23.897], [-0.7, 1.408, 23.899], [-6.266, 4.195, 23.901], [1.387, 9.071, 24.219], [-4.177, 11.846, 24.22], [-1.393, 10.455, 24.216], [-0.006, 6.28, 24.216], [-5.564, 9.062, 24.221], [-2.792, 7.676, 24.22], [-1.395, 3.496, 24.22], [-6.968, 6.283, 24.217], [-4.181, 4.894, 24.219], [-0.702, 8.372, 26.068], [2.089, 6.978, 26.071], [-3.486, 9.759, 26.063], [-2.096, 5.588, 26.062], [0.694, 4.188, 26.068], [-4.877, 6.98, 26.069], [-3.484, 2.801, 26.063], [-0.699, 1.41, 26.065], [-6.269, 4.194, 26.067], [1.391, 9.078, 27.568], [-4.195, 11.849, 27.563], [-1.412, 10.44, 27.546], [-0.001, 6.284, 27.488], [-5.554, 9.06, 27.591], [-2.808, 7.687, 27.585], [-1.403, 3.478, 27.581], [-6.958, 6.296, 27.558], [-4.158, 4.888, 27.539]]}}], "notes_on_the_results": {"notes": ["in cell 1 the two interfaces together are rich in the semiconductor's anions, as the search could choose among a face's endings and add atoms; a real contact with fewer to draw on could have another barrier", "the search could add or remove atoms at the chemical potentials given, as if from a reservoir, and the interface energy includes what that gained; had the two crystals been their only source, with pure elements left over, the same cells would give 2.43 J/m², or less if those elements reacted in turn"]}, "run_times": ["structure search with the learned potential PET-MAD, 3 runs (194 to 244 atoms): 992 to 1,116 s each on 16 vCPUs (AMD EPYC, Intel Xeon).", "r²SCAN relaxation in our DFT code (227 atoms): 1,362 s on 16 vCPUs (Intel Xeon).", "r²SCAN single point in our DFT code (227 atoms): 1,023 s on 60 vCPUs (Intel Xeon)."]}